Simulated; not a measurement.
{"material": "amorphous SiO₂/largely crystalline HfO₂ with an oxide layer of W, at 3.6×10¹⁴ cations/cm²", "family": "thinner and thicker dipole layers between amorphous silica and largely crystalline hafnia", "design": {"dopant": "W", "codopant": null, "share": 50, "cations": 4}, "added_cations_1e14_per_cm2": {"W": 3.63}, "method": "Learned potentials made this structure. NEP89 quenched the two films, and PET-MAD relaxed them, and then, with every mass set to 25 u, melted the middle of the stack at 5000 K, held it at 3200 K for 4.5 ps, cooled it to 1400 K in 9 ps and then to 100 K, and relaxed it. r²SCAN at 500 eV (PAW, Γ point, dipole correction) then relaxed it for up to 12 steps, towards 0.12 eV/Å. Atoms tagged 0 stayed where the potentials put them, and those tagged 2 moved as one body. The undoped stacks' and crystalline oxides' values were calculated beforehand in the DFT code, with the same PAW files. A threshold shift is the vacuum step of a blank, which is the same stack with a layer of HfO₂, less this stack's. The blank's layer has as many cations as this one. What HSE06 adds to the blank is taken from a blank with eight. No cell was tested for whether bonds still join the silica to the hafnia.", "check_against_measurements": "At this dose the method failed its check. With La, Al and Y, mean shifts from the blank were 0.165 V off, where predicting no shift gives 0.166, though the three came out in the measured order. From the stack with no layer, which wasn't the check's zero, they were 0.05 V off. The measured values were interpolated or scaled from other doses, and the other elements and quantities are unchecked at this one. No measured shift was compared for W.", "limits": "There is no silicon channel, gate metal or fixed charge, and the layer was put at the interface by hand. The potentials have no explicit long-range electrostatics. PET-MAD's energies favour large dipoles more than r²SCAN's do, so it probably exaggerates differences between layers. The slab's free faces can set its gap. The melt's height is fixed by an assumed volume for each oxide, which the added thickness mostly repeats.", "note": "This is one small glass. Its step scatters from glass to glass by 0.6 to 1.2 V, depending on the layer, so only the mean of many is a prediction. A state's shares are as the DFT code divides it among the atoms, and another division would give other shares.", "zero_of_the_shifts": "The blank only adds HfO₂ to HfO₂, which should shift nothing, yet its vacuum step lies 0.21 ± 0.05 V from that of the stack with no layer, for an unknown cause. So the zero of these shifts is unsure by about that much, and those from the blank were mostly more negative than the measured ones. This layer's mean shift is negative from the blank and positive from the stack with no layer, so the calculation doesn't show which way it moves a threshold.", "threshold_shift_of_all_cells_V": {"mean": -0.189, "standard_error": 0.075, "cells": 126, "mean_from_the_stack_with_no_layer": 0.023}, "r2SCAN": {"vacuum_step_hafnia_less_silica_eV": -0.996, "slab_gap_eV": 2.861, "highest_filled_state_shares": {"O": 0.96, "Si": 0.0, "Hf": 0.04, "W": 0.0}, "lowest_empty_state_shares": {"O": 0.39, "Si": 0.01, "Hf": 0.04, "W": 0.56}, "threshold_shift_V": 0.311, "largest_force_left_eV_per_angstrom": 0.109, "dopants": {"W": {"effective_coordination_number": 4.31, "oxygen_bond_angstrom": 1.828, "share_of_its_oxygens_on_Si": 0.24, "share_of_its_oxygens_on_Hf": 0.65}}, "Si_O_Si_bridges": 42, "oxygens_on_one_Si": 12, "O_O_bonds": 0}, "structure_from_the_learned_potentials": {"cell_angstrom": [10.5, 10.5, 29.0], "elements": "O O O Si O Si Si Si O O O O O O Si O Si Si O O O O O O Si O Si O O Si Si Si O Si O O O Si Si O O O O O O O O Si O O O Si O Si O O O O O O Si O Si O Si O Si O Si O Si O O O O O O O Hf O O O O O O Hf Hf Hf O Hf O Hf O O Hf O O O O O O O O O O Hf O O Hf O O O O Hf O Hf Hf O O O O Hf O Hf O O Hf O O O Hf Hf O O Hf Hf Hf Hf O Hf Hf O O Hf O W O O W W O O W O O O O O O O", "tags": "1010001111111110011110001100010101011111001110111010111000000010011100001121121121221222111112221212112112221122111122222121122111112122222122211111111111111111", "positions_angstrom": [[5.331, 7.941, 11.595], [4.009, 0.845, 5.984], [1.824, 1.649, 12.074], [4.506, 9.771, 6.099], [3.148, 3.468, 6.452], [2.521, 4.906, 7.048], [3.296, 4.899, 9.993], [9.356, 2.93, 9.444], [9.186, 10.055, 18.652], [9.886, 5.854, 10.93], [9.482, 2.369, 13.113], [9.627, 9.293, 13.3], [1.998, 5.572, 10.615], [4.866, 4.382, 16.468], [5.454, 1.775, 12.429], [4.399, 2.02, 8.344], [7.486, 9.611, 6.291], [4.609, 1.067, 9.745], [7.007, 2.108, 12.787], [3.238, 0.351, 10.364], [7.323, 9.488, 12.234], [7.993, 0.663, 6.15], [10.472, 0.589, 6.534], [8.596, 8.468, 5.876], [5.768, 9.193, 12.574], [7.184, 6.148, 10.703], [9.773, 7.464, 6.432], [3.448, 8.718, 5.388], [9.188, 4.302, 8.562], [2.316, 0.135, 11.703], [3.411, 1.947, 7.047], [8.446, 5.905, 11.678], [0.634, 7.739, 5.543], [1.53, 2.979, 11.213], [2.069, 1.305, 7.705], [1.027, 9.702, 11.651], [2.2, 0.491, 15.549], [8.728, 8.761, 12.055], [0.86, 6.566, 11.058], [8.33, 2.822, 10.666], [2.666, 6.396, 6.34], [0.243, 10.16, 8.93], [9.156, 8.73, 10.488], [2.914, 3.378, 10.457], [1.022, 3.935, 12.496], [9.349, 5.873, 6.36], [5.671, 10.279, 9.687], [1.463, 1.784, 16.011], [1.038, 7.763, 10.007], [8.902, 1.745, 8.428], [5.19, 2.132, 10.854], [9.834, 4.478, 7.073], [4.646, 5.526, 10.621], [8.222, 2.976, 12.259], [0.352, 2.838, 10.102], [1.863, 9.152, 7.228], [10.144, 7.732, 8.009], [6.03, 9.548, 5.518], [9.42, 3.087, 6.268], [0.948, 4.583, 7.222], [9.185, 1.55, 6.828], [3.348, 5.159, 8.406], [5.693, 6.756, 10.534], [7.209, 9.273, 7.854], [2.166, 7.961, 6.114], [4.719, 2.458, 13.682], [10.364, 8.643, 9.364], [8.192, 4.57, 12.538], [1.078, 0.036, 7.59], [4.611, 9.432, 7.697], [5.838, 8.989, 8.652], [5.655, 7.423, 9.04], [0.259, 4.289, 19.889], [6.716, 5.962, 17.488], [1.688, 4.332, 23.559], [2.874, 9.928, 13.111], [1.271, 9.227, 17.792], [4.127, 0.823, 23.609], [1.141, 8.711, 13.491], [9.803, 2.352, 18.298], [1.724, 2.586, 21.603], [2.525, 3.858, 19.298], [1.687, 0.832, 23.556], [6.94, 7.827, 23.56], [0.775, 0.965, 19.944], [5.565, 4.327, 22.086], [0.317, 4.329, 22.084], [8.233, 6.076, 23.184], [0.955, 6.639, 17.745], [5.615, 2.695, 15.54], [2.372, 8.328, 15.159], [2.813, 7.645, 17.051], [8.39, 7.625, 19.448], [4.13, 4.325, 23.61], [5.565, 0.825, 22.087], [9.378, 0.828, 23.612], [3.391, 0.469, 19.142], [1.726, 9.577, 21.602], [7.444, 2.194, 16.151], [9.381, 4.327, 23.61], [5.357, 8.853, 14.077], [5.868, 7.951, 19.848], [9.696, 2.58, 21.794], [8.826, 7.626, 16.859], [4.1, 9.199, 17.029], [8.231, 9.575, 23.185], [9.701, 9.58, 21.796], [4.448, 2.575, 21.796], [7.357, 9.558, 19.521], [4.462, 6.801, 15.731], [6.975, 6.078, 21.601], [9.699, 6.078, 21.79], [2.978, 7.828, 19.295], [3.855, 9.83, 15.005], [3.413, 5.855, 18.02], [4.328, 4.084, 18.443], [8.23, 2.577, 23.187], [4.45, 9.574, 21.794], [6.976, 9.572, 21.603], [6.94, 4.329, 23.557], [1.689, 7.826, 23.553], [4.982, 0.416, 17.961], [1.726, 6.074, 21.598], [1.869, 6.018, 19.419], [5.034, 2.375, 17.725], [4.45, 6.075, 21.794], [0.314, 0.831, 22.086], [6.396, 4.606, 14.653], [6.949, 10.317, 17.649], [5.649, 4.646, 19.82], [2.153, 9.606, 19.561], [6.86, 6.343, 19.499], [9.381, 7.826, 23.606], [4.975, 0.79, 15.813], [0.317, 7.826, 22.082], [5.568, 7.825, 22.087], [2.981, 6.074, 23.182], [2.98, 2.577, 23.185], [4.13, 7.824, 23.61], [10.105, 8.185, 18.336], [2.981, 9.574, 23.184], [6.973, 2.576, 21.604], [6.937, 0.826, 23.557], [8.657, 0.943, 16.987], [10.392, 7.517, 14.871], [5.977, 5.903, 15.805], [1.733, 2.241, 17.563], [1.854, 3.077, 15.039], [8.791, 8.164, 15.167], [0.845, 2.631, 19.182], [5.938, 0.46, 19.86], [7.217, 7.162, 15.012], [0.25, 3.333, 14.09], [1.155, 7.034, 12.56], [8.508, 7.22, 12.632], [8.824, 9.912, 15.656], [10.006, 4.693, 14.74], [0.548, 7.759, 20.038], [10.347, 1.854, 15.642], [5.155, 0.184, 12.4]]}, "structure_after_r2SCAN": {"cell_angstrom": [10.5, 10.5, 29.0], "elements": "O O O Si O Si Si Si O O O O O O Si O Si Si O O O O O O Si O Si O O Si Si Si O Si O O O Si Si O O O O O O O O Si O O O Si O Si O O O O O O Si O Si O Si O Si O Si O Si O O O O O O O Hf O O O O O O Hf Hf Hf O Hf O Hf O O Hf O O O O O O O O O O Hf O O Hf O O O O Hf O Hf Hf O O O O Hf O Hf O O Hf O O O Hf Hf O O Hf Hf Hf Hf O Hf Hf O O Hf O W O O W W O O W O O O O O O O", "tags": "1010001111111110011110001100010101011111001110111010111000000010011100001121121121221222111112221212112112221122111122222121122111112122222122211111111111111111", "positions_angstrom": [[5.362, 7.972, 11.566], [4.009, 0.845, 5.984], [1.796, 1.665, 12.047], [4.506, 9.771, 6.099], [3.148, 3.468, 6.452], [2.521, 4.906, 7.048], [3.303, 4.897, 9.988], [9.366, 2.931, 9.439], [9.301, 10.081, 18.521], [9.887, 5.886, 10.88], [9.499, 2.378, 13.134], [9.689, 9.306, 13.23], [1.948, 5.518, 10.533], [4.982, 4.419, 16.397], [5.468, 1.816, 12.403], [4.399, 2.02, 8.344], [7.486, 9.611, 6.291], [4.631, 1.079, 9.733], [7.01, 2.171, 12.806], [3.252, 0.39, 10.342], [7.371, 9.526, 12.162], [7.993, 0.663, 6.15], [10.472, 0.589, 6.534], [8.596, 8.468, 5.876], [5.826, 9.223, 12.53], [7.176, 6.136, 10.701], [9.773, 7.464, 6.432], [3.448, 8.718, 5.388], [9.188, 4.302, 8.562], [2.323, 0.165, 11.669], [3.411, 1.947, 7.047], [8.464, 5.929, 11.651], [0.634, 7.739, 5.543], [1.546, 2.997, 11.173], [2.069, 1.305, 7.705], [1.063, 9.697, 11.592], [2.343, 0.554, 15.518], [8.769, 8.789, 12.006], [0.872, 6.562, 11.013], [8.369, 2.821, 10.684], [2.666, 6.396, 6.34], [0.243, 10.16, 8.93], [9.172, 8.717, 10.443], [2.958, 3.372, 10.46], [1.031, 3.973, 12.435], [9.349, 5.873, 6.36], [5.677, 10.28, 9.681], [1.557, 1.822, 15.956], [1.077, 7.763, 9.97], [8.902, 1.745, 8.428], [5.24, 2.144, 10.821], [9.834, 4.478, 7.073], [4.623, 5.556, 10.64], [8.252, 3.002, 12.274], [0.38, 2.843, 10.054], [1.863, 9.152, 7.228], [10.144, 7.732, 8.009], [6.03, 9.548, 5.518], [9.42, 3.087, 6.268], [0.948, 4.583, 7.222], [9.185, 1.55, 6.828], [3.348, 5.159, 8.406], [5.696, 6.764, 10.532], [7.209, 9.273, 7.854], [2.166, 7.961, 6.114], [4.696, 2.499, 13.627], [10.39, 8.64, 9.349], [8.255, 4.598, 12.525], [1.078, 0.036, 7.59], [4.611, 9.432, 7.697], [5.838, 8.989, 8.652], [5.655, 7.423, 9.04], [0.354, 4.361, 19.779], [6.775, 6.044, 17.356], [1.794, 4.391, 23.437], [2.912, 9.973, 13.054], [1.357, 9.26, 17.657], [4.232, 0.882, 23.487], [1.203, 8.7, 13.431], [9.881, 2.422, 18.214], [1.829, 2.644, 21.48], [2.614, 3.913, 19.199], [1.792, 0.891, 23.433], [7.045, 7.885, 23.438], [0.869, 1.014, 19.817], [5.67, 4.385, 21.964], [0.422, 4.387, 21.961], [8.338, 6.134, 23.061], [1.04, 6.669, 17.635], [5.688, 2.714, 15.462], [2.454, 8.366, 15.065], [2.914, 7.671, 16.94], [8.505, 7.648, 19.342], [4.235, 4.384, 23.488], [5.67, 0.883, 21.965], [9.483, 0.887, 23.489], [3.504, 0.468, 19.06], [1.831, 9.635, 21.479], [7.526, 2.25, 16.094], [9.486, 4.386, 23.487], [5.438, 8.857, 14.025], [5.98, 7.999, 19.723], [9.802, 2.638, 21.671], [8.863, 7.646, 16.768], [4.192, 9.223, 16.925], [8.336, 9.634, 23.063], [9.806, 9.639, 21.674], [4.553, 2.634, 21.674], [7.47, 9.592, 19.415], [4.506, 6.802, 15.577], [7.08, 6.136, 21.478], [9.804, 6.136, 21.668], [3.066, 7.869, 19.169], [3.946, 9.88, 14.917], [3.513, 5.895, 17.918], [4.415, 4.125, 18.345], [8.335, 2.636, 23.064], [4.555, 9.633, 21.671], [7.081, 9.63, 21.48], [7.045, 4.388, 23.434], [1.794, 7.884, 23.431], [5.082, 0.434, 17.863], [1.831, 6.132, 21.475], [1.969, 6.07, 19.306], [5.01, 2.387, 17.58], [4.555, 6.133, 21.671], [0.419, 0.889, 21.964], [6.435, 4.623, 14.525], [7.051, 10.349, 17.561], [5.746, 4.696, 19.702], [2.223, 9.646, 19.433], [6.963, 6.389, 19.369], [9.486, 7.884, 23.484], [5.149, 0.78, 15.699], [0.422, 7.885, 21.959], [5.673, 7.883, 21.964], [3.086, 6.133, 23.06], [3.085, 2.635, 23.062], [4.235, 7.883, 23.488], [10.2, 8.205, 18.208], [3.086, 9.632, 23.062], [7.078, 2.634, 21.481], [7.042, 0.884, 23.434], [8.74, 0.975, 16.882], [10.462, 7.548, 14.806], [6.033, 5.932, 15.674], [1.828, 2.301, 17.493], [1.913, 3.114, 14.974], [8.846, 8.187, 15.082], [0.921, 2.698, 19.091], [6.06, 0.521, 19.744], [7.282, 7.181, 14.894], [0.311, 3.354, 14.04], [1.218, 7.02, 12.504], [8.542, 7.252, 12.589], [8.844, 9.944, 15.538], [10.073, 4.699, 14.729], [0.646, 7.826, 19.916], [10.444, 1.839, 15.589], [5.21, 0.218, 12.396]]}, "run_times": ["melt and quench of 2 cells with the learned potential PET-MAD, 64 runs (160 atoms): 2,167 to 4,503 s each on 4 vCPUs (AMD EPYC, Intel Xeon).", "r²SCAN relaxation, 128 runs (160 atoms): 120 to 863 s each on 16 vCPUs (AMD EPYC, Intel Xeon).", "HSE06 single point, 4 runs (160 atoms): 440 to 1,287 s each on 16 vCPUs (AMD EPYC, Intel Xeon)."]}